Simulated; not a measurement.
{"formula": "Zn3Al4Cr2O12", "space_group": "C2/m", "property": "electric field gradients and quadrupole couplings", "method": {"name": "r²SCAN+U (U = 1 eV on Cr)", "program": "dft", "known_error": "In our tests on 74 crystals, none a known magnet or with a U, 83 quadrupole couplings lay typically 10% from the measured ones, but small ones can be far off, and in four salts with nearly degenerate d orbitals Fe's Mössbauer splittings were mostly 1.6 to 3 times too large."}, "notes": ["The gradients are for atoms at rest. Vzz is the tensor's principal value of largest size. A coupling is the size of eQVzz/h, for the isotope's tabulated quadrupole moment Q (Stone, IAEA, INDC(NDS)-0833, 2021). A site's number counts its element's sites in the structure's order.", "The gradients are those of the magnetic state, whose order, uneven filling of the orbitals or slight distortion can give a site a gradient or an asymmetry that the structure's symmetry forbids. Where it makes a site's atoms differ, the largest is given. An NQR line leaves out the hyperfine field of that order, which would split it.", "The remaining notes are on the crystal's structure and ground state.", "In our tests on oxides, the gap in r²SCAN with a U missed measured ones by 0.5 eV on average, and was about as often too wide as too narrow.", "r²SCAN+U can choose the wrong magnetic order, or give one to a crystal that really has none."], "caution": "Some of these results are doubtful; see the notes after them.", "structure": {"cell": {"a": 19.147, "b": 5.739, "c": 8.178, "beta": 114.7}, "sites": [["Zn", "4i", 0.0836, 0, 0.7117], ["Zn", "4i", 0.2488, 0, 0.6237], ["Zn", "4i", 0.4167, 0, 0.0422], ["Al", "4e", 0.25, 0.25, 0], ["Al", "4i", 0.1669, 0, 0.1654], ["Al", "8j", 0.0846, 0.2493, 0.3321], ["Cr", "2a", 0, 0, 0], ["Cr", "2d", 0, 0.5, 0.5], ["Cr", "4i", 0.3328, 0, 0.3338], ["O", "4i", 0.0114, 0, 0.2527], ["O", "4i", 0.1584, 0, 0.3916], ["O", "4i", 0.176, 0, 0.9396], ["O", "4i", 0.3226, 0, 0.0816], ["O", "4i", 0.3434, 0, 0.5864], ["O", "4i", 0.4891, 0, 0.7328], ["O", "8j", 0.0838, 0.2668, 0.5636], ["O", "8j", 0.0865, 0.2248, 0.1015], ["O", "8j", 0.247, 0.2262, 0.2296]], "relaxed_in": "r²SCAN+U (U = 1 eV on Cr)", "starting_structure": "a calculated one from the Materials Project"}, "values": {"sites": {"Zn1": {"Vzz_1e21_V_per_m2": 1.23, "asymmetry": 0.37, "isotope": "67Zn", "quadrupole_coupling_size_MHz": 3.64, "highest_NQR_line_MHz": 1.06}, "Zn2": {"Vzz_1e21_V_per_m2": -0.93, "asymmetry": 0.09, "isotope": "67Zn", "quadrupole_coupling_size_MHz": 2.74, "highest_NQR_line_MHz": 0.82}, "Zn3": {"Vzz_1e21_V_per_m2": -0.45, "asymmetry": 0.82, "isotope": "67Zn", "quadrupole_coupling_size_MHz": 1.33, "highest_NQR_line_MHz": 0.363}, "Al1": {"Vzz_1e21_V_per_m2": -0.74, "asymmetry": 0.78, "Vzz_axis": "at 43° to its shortest bond (to O)", "isotope": "27Al", "quadrupole_coupling_size_MHz": 2.62, "highest_NQR_line_MHz": 0.718}, "Al2": {"Vzz_1e21_V_per_m2": -0.72, "asymmetry": 0.75, "Vzz_axis": "at 49° to its shortest bond (to O)", "isotope": "27Al", "quadrupole_coupling_size_MHz": 2.54, "highest_NQR_line_MHz": 0.7}, "Al3": {"Vzz_1e21_V_per_m2": -0.65, "asymmetry": 0.81, "Vzz_axis": "at 46° to its shortest bond (to O)", "isotope": "27Al", "quadrupole_coupling_size_MHz": 2.31, "highest_NQR_line_MHz": 0.63}, "Cr1": {"Vzz_1e21_V_per_m2": -1.77, "asymmetry": 0.14, "isotope": "53Cr", "quadrupole_coupling_size_MHz": 6.42, "highest_NQR_line_MHz": 3.22}, "Cr2": {"Vzz_1e21_V_per_m2": 1.32, "asymmetry": 0.76, "isotope": "53Cr", "quadrupole_coupling_size_MHz": 4.78, "highest_NQR_line_MHz": 2.61}, "Cr3": {"Vzz_1e21_V_per_m2": -1.55, "asymmetry": 0.54, "isotope": "53Cr", "quadrupole_coupling_size_MHz": 5.62, "highest_NQR_line_MHz": 2.94}, "O1": {"Vzz_1e21_V_per_m2": 2.04, "asymmetry": 0.46, "isotope": "17O", "quadrupole_coupling_size_MHz": 1.26, "highest_NQR_line_MHz": 0.364}, "O2": {"Vzz_1e21_V_per_m2": 2.3, "asymmetry": 0.07, "isotope": "17O", "quadrupole_coupling_size_MHz": 1.42, "highest_NQR_line_MHz": 0.426}, "O3": {"Vzz_1e21_V_per_m2": 2.19, "asymmetry": 0.01, "isotope": "17O", "quadrupole_coupling_size_MHz": 1.36, "highest_NQR_line_MHz": 0.407}, "O4": {"Vzz_1e21_V_per_m2": 1.82, "asymmetry": 0.63, "isotope": "17O", "quadrupole_coupling_size_MHz": 1.13, "highest_NQR_line_MHz": 0.317}, "O5": {"Vzz_1e21_V_per_m2": 1.67, "asymmetry": 0.63, "isotope": "17O", "quadrupole_coupling_size_MHz": 1.04, "highest_NQR_line_MHz": 0.291}, "O6": {"Vzz_1e21_V_per_m2": 2.2, "asymmetry": 0.51, "isotope": "17O", "quadrupole_coupling_size_MHz": 1.36, "highest_NQR_line_MHz": 0.391}, "O7": {"Vzz_1e21_V_per_m2": 1.65, "asymmetry": 0.58, "isotope": "17O", "quadrupole_coupling_size_MHz": 1.02, "highest_NQR_line_MHz": 0.29}, "O8": {"Vzz_1e21_V_per_m2": 1.76, "asymmetry": 0.66, "isotope": "17O", "quadrupole_coupling_size_MHz": 1.09, "highest_NQR_line_MHz": 0.306}, "O9": {"Vzz_1e21_V_per_m2": 1.73, "asymmetry": 0.63, "isotope": "17O", "quadrupole_coupling_size_MHz": 1.07, "highest_NQR_line_MHz": 0.301}}}, "ground_state": {"method": "r²SCAN+U", "program": "dft", "energy_above_hull_meV_per_atom": 2, "magnetic_order": "ferrimagnetic"}, "notes_on_the_results": {"notes": ["By Löwdin's projections, Al1's p orbital along the axis of Vzz holds 0.44 electrons, and the two across it 0.44 each on average; Al2's p orbital along the axis of Vzz holds 0.44 electrons, and the two across it 0.44 each on average; Al3's p orbital along the axis of Vzz holds 0.44 electrons, and the two across it 0.44 each on average. These counts move charge from anions to cations, so they compare only between sites with like neighbours, and to about 0.03 electron. In our tests an imbalance of under 0.2 electron followed the gradient poorly.", "Where the asymmetry is near 1, Vzz's sign and axis say little.", "The remaining notes are on the crystal's structure and ground state.", "Its opposed Cr moments are equal, as in an antiferromagnet, and it counts as ferrimagnetic only because no symmetry relates their sites."]}, "run_times": {"this_property": ["r²SCAN+U single point with electric field gradients (42 atoms, 120 k-points, spin-polarised): 62 s on 16 vCPUs (AMD EPYC).", "r²SCAN+U single point (42 atoms, 120 k-points, spin-polarised): 79 s on 16 vCPUs (AMD EPYC).", "Together these used 38 vCPU-minutes."]}}